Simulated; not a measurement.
{"formula": "BaPb2(CO3)2F2", "space_group": "R-3m", "property": "band gap", "method": {"name": "HSE06, without phonons or spin–orbit coupling, but for the values that name the coupling", "program": "dft", "known_error": "In our tests on ten halides of Tl or Pb, HSE06 without spin–orbit coupling missed the measured gap by 0.3 eV on average, either way."}, "notes": ["HSE06's band edges were sought on its k-mesh, at points where the ground state's bands lie at or near their edges, and where its own levels pointed to a narrower gap. So a place that symmetry doesn't fix is usually taken from those bands, and is only rough.", "The change that spin–orbit coupling makes to the gap is from HSE06 made self-consistent with it.", "In our tests on five halides of Tl or Pb, HSE06's gap with the coupling was 0.4 to 1.0 eV narrower than the measured one.", "Coordinates of k are in the reciprocal axes of the conventional cell."], "structure": {"cell": {"a": 5.149, "c": 23.158}, "sites": [["Ba", "3a", 0, 0, 0], ["Pb", "6c", 0, 0, 0.2149], ["C", "6c", 0, 0, 0.4299], ["O", "18h", 0.1442, 0.8558, 0.5691], ["F", "6c", 0, 0, 0.3106]], "relaxed_in": "r²SCAN+rVV10", "starting_structure": "a measured one from the Crystallography Open Database"}, "values": {"band_gap_eV": 5.43, "gap_type": "indirect, but nearly direct", "valence_top_at": "near k = (0.42, 0.17, 0.5)", "conduction_bottom_at": "zone-boundary point k = (0, 0.5, 1)", "least_direct_gap_eV": 5.45, "least_direct_gap_at": "zone-boundary point k = (0, 0.5, 1)", "band_gap_with_spin_orbit_eV": 5.04, "least_direct_gap_with_spin_orbit_eV": 5.06}, "ground_state": {"method": "r²SCAN+rVV10", "program": "dft", "energy_above_hull_meV_per_atom": 0, "band_gap_eV": 4.69, "band_gap_with_spin_orbit_eV": 4.29, "magnetic_order": "none"}, "run_times": {"this_property": ["HSE06 single point with band energies, 2 runs (13 atoms): 12 s (25 k-points, bands at 3 k-points) and 13 s (32 k-points, bands at 4 k-points) on 16 vCPUs (AMD EPYC).", "HSE06+SOC single point with band energies (13 atoms, 25 k-points, bands at 3 k-points): 79 s on 16 vCPUs (AMD EPYC).", "Together these used 28 vCPU-minutes."]}}